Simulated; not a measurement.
{"formula": "Cu2InSe2S", "space_group": "Cc", "property": "orbital make-up of the electronic states", "method": {"name": "r²SCAN, with Löwdin's projections of the states", "program": "our DFT code", "known_error": "In our tests on 61 crystals, our DFT code and VASP agreed within 0.05 eV on a centre and 1 point on a share nine times in ten, but another choice of orbitals often changes a share by 10 to 60% of itself, and typically moves a centre by 0.1 eV, or by 0.3 for an early metal's d and 0.7 for a metal's p."}, "notes": ["Our DFT code projects the states on free atoms' orbitals, made orthogonal by Löwdin's method, and our own script averages over energy, so counts and shares are approximate.", "A shell's centre is the mean energy of the middle 80% of its filled states, over all its element's atoms, and its marks are the means around their 10% and 90% points. Its count includes its share of the bonds, so a formally empty shell has one too.", "Energies are from the Fermi level, and states are counted down to −12 eV, or −17 for In 5s, In 5p, Se 4p and S 3p. A shell may have gaps between its marks, so its centre is a mean and needn't be a level. Weight in a distant band can pull a mark far out, and the centre too.", "Densities of states are of both spins, and are converged to about 5%, except beside narrow peaks and in dips. Those at the Fermi level are averaged over about 0.1 eV, so beside a steep edge they take in its tail.", "The rest of the states lies in shells that aren't named, such as most elements' outer s, or in no orbital, as between the atoms. Most metals' empty p shells aren't projected on, so their neighbours' counts and shares take in part of that weight.", "These states are calculated without spin–orbit coupling, which would split In 5p and Se 4p."], "structure": {"cell": {"a": 6.886, "b": 11.867, "c": 6.831, "beta": 109.64}, "sites": [["Cu", "4a", 0, 0.0819, 0], ["Cu", "4a", 0.0135, 0.2556, 0.5011], ["In", "4a", 0.0065, 0.4126, 0.0005], ["Se", "4a", 0.1073, 0.0844, 0.3693], ["Se", "4a", 0.1445, 0.2355, 0.8701], ["S", "4a", 0.1465, 0.41, 0.392]], "relaxed_in": "r²SCAN", "starting_structure": "a calculated one from the Open Quantum Materials Database"}, "values": {"filled_shells": {"Cu 3d": {"electrons_per_atom": 9.6, "centre_eV": -2.2, "lower_mark_eV": -3.8, "upper_mark_eV": -0.9}, "In 5s": {"electrons_per_atom": 1.0, "centre_eV": -6.5, "lower_mark_eV": -13.1, "upper_mark_eV": -2.4}, "In 5p": {"electrons_per_atom": 1.5, "centre_eV": null, "lower_mark_eV": null, "upper_mark_eV": -1.4}, "Se 4p": {"electrons_per_atom": 4.7, "centre_eV": -3.26, "lower_mark_eV": -5.3, "upper_mark_eV": -0.6}, "S 3p": {"electrons_per_atom": 4.7, "centre_eV": -3.87, "lower_mark_eV": -6.0, "upper_mark_eV": -1.1}}, "states_at_the_fermi_level_per_eV_per_atom": 0.48, "mean_states_per_eV_per_atom_in_ranges_from_the_fermi_level": {"−1.5 to 0 eV": 0.89, "−0.3 to 0 eV": 0.54, "0 to 0.3 eV": 0.42, "0 to 1.5 eV": 0.11}, "shares_at_the_fermi_level_percent": {"Se 4p": 46, "Cu 3d": 40, "S 3p": 8, "In 5p": 2, "the rest": 4}, "states_at_the_fermi_level_per_eV_per_atom_of_its_element": {"Cu 3d": 0.57, "In 5s": 0.014, "In 5p": 0.048, "Se 4p": 0.67, "S 3p": 0.23}}, "ground_state": {"method": "r²SCAN", "program": "our DFT code", "energy_above_hull_meV_per_atom": 4, "magnetic_order": "none"}, "notes_on_the_results": {"notes": ["Part of In 5p lies far down, among the s bands, which pull its lower mark down to −13.5 eV, and can pull its centre too, which comes out at −6.05 eV, so neither is given as a value.", "Within 1.5 eV of the Fermi level the density of states, per eV and atom and averaged over about 0.1 eV, is highest (1.23) at the lower end of that range. Unaveraged, it is under 0.002, as in a gap or a very light band, from about +0.63 to +1.28 eV."]}, "run_times": {"this_property": ["Our DFT code, r²SCAN single point with density of states (12 atoms, 6×6×6 k-mesh, 1,440-point k-mesh for the density of states): 1.8 min on 16 vCPUs (AMD EPYC)."]}}